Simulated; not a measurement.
{"material": "amorphous SiO₂/largely crystalline HfO₂ with an oxide layer of 50% Ba and 50% Po", "family": "dipole layers between amorphous silica and largely crystalline hafnia", "design": {"dopant": "Ba", "codopant": "Po", "share": 50}, "added_cations_1e14_per_cm2": {"Ba": 3.63, "Po": 3.63}, "method": "Learned potentials made this structure. NEP89 quenched the two films, and PET-MAD relaxed them, and then, with every mass set to 25 u, melted the middle of the stack at 5000 K, held it at 3200 K for 4.5 ps, cooled it to 1400 K in 9 ps and then to 100 K, and relaxed it. r²SCAN at 500 eV (PAW, Γ point, dipole correction) then relaxed it for up to 12 steps, towards 0.12 eV/Å. Atoms tagged 0 stayed where the potentials put them, and those tagged 2 moved as one body. The undoped stacks' and crystalline oxides' values were calculated beforehand in the DFT code, with the same PAW files. A threshold shift is the vacuum step of a blank, which is the same stack with a layer of HfO₂, less this stack's.", "check_against_measurements": "This method missed its check: for six elements, differences between mean shifts were 0.32 V off, where 0.25 was allowed and predicting no change gives 0.44. That supports a large change's direction, and not its size. The other quantities are unchecked. No measured shift was compared for Ba. No measured shift was compared for Po.", "limits": "There is no silicon channel, gate metal or fixed charge, and the layer was put at the interface by hand. The potentials have no explicit long-range electrostatics. PET-MAD's energies favour large dipoles more than r²SCAN's do, so it probably exaggerates differences between layers. The slab's free faces can set its gap. The melt's height is fixed by an assumed volume for each oxide, which the added thickness mostly repeats.", "note": "This is one small glass. Its step scatters from glass to glass by 0.6 to 1.2 V, depending on the layer, so only the mean of many is a prediction. A state's shares are as the DFT code divides it among the atoms, and another division would give other shares.", "zero_of_the_shifts": "The blank only adds HfO₂ to HfO₂, which should shift nothing, yet its vacuum step lies 0.26 ± 0.05 V from that of the stack with no layer, for an unknown cause. So the zero of these shifts is unsure by about that much, and those from the blank were mostly more negative than the measured ones.", "threshold_shift_of_all_cells_V": {"mean": -1.152, "standard_error": 0.073, "cells": 127, "mean_from_the_stack_with_no_layer": -0.888}, "r2SCAN": {"vacuum_step_hafnia_less_silica_eV": 1.297, "slab_gap_eV": 2.317, "highest_filled_state_shares": {"O": 0.94, "Si": 0.0, "Hf": 0.04, "Po": 0.0, "Ba": 0.02}, "lowest_empty_state_shares": {"O": 0.48, "Si": 0.03, "Hf": 0.0, "Po": 0.48, "Ba": 0.0}, "threshold_shift_V": -2.72, "largest_force_left_eV_per_angstrom": 0.276, "dopants": {"Ba": {"effective_coordination_number": 4.46, "oxygen_bond_angstrom": 2.615, "share_of_its_oxygens_on_Si": 0.38, "share_of_its_oxygens_on_Hf": 0.5}, "Po": {"effective_coordination_number": 3.83, "oxygen_bond_angstrom": 2.083, "share_of_its_oxygens_on_Si": 0.47, "share_of_its_oxygens_on_Hf": 0.33}}, "Si_O_Si_bridges": 43, "oxygens_on_one_Si": 10, "O_O_bonds": 0}, "structure_from_the_learned_potentials": {"cell_angstrom": [10.5, 10.5, 30.0], "elements": "O O Si O O O O O O Si Si O Si Si Si O O O Si O O O Si O O O Si Si O O Si O O O Si O Si O O Si O O O O O Si O Si O Si Si O O Si Si Si O O O O O Si O O O O Si Si O O O O Hf Hf O Hf O O Hf O Hf O O Hf Hf O Hf O Hf O O O O O O Hf O O O O O Hf O Hf O O Hf Hf O O Hf O O O O O O O O O Hf O O O O Hf O O Hf Hf Hf O O Hf O Hf Hf O O O O O Hf O Po O O O O O O Ba Ba O O O O Po Ba Ba O O Po Po", "tags": "10000100011111010100010000011110100100011101110110011100100100010010101011121212111122212122221111112211112121212221212212112212111122222222112211111111111111111111", "positions_angstrom": [[5.176, 4.262, 10.382], [2.27, 1.735, 8.622], [4.449, 5.534, 6.424], [8.019, 7.15, 5.432], [8.524, 3.012, 6.656], [1.195, 4.073, 10.286], [5.318, 6.712, 5.684], [0.569, 9.319, 8.872], [6.514, 10.289, 7.922], [2.726, 0.736, 9.833], [2.183, 6.084, 15.807], [5.949, 8.658, 10.06], [10.379, 3.389, 13.098], [1.365, 0.576, 12.577], [6.81, 8.898, 8.74], [7.424, 2.532, 13.497], [5.598, 1.404, 6.059], [8.355, 9.045, 9.389], [6.651, 0.181, 6.324], [6.735, 7.722, 7.63], [9.37, 0.597, 8.076], [5.623, 0.728, 12.79], [8.494, 4.187, 7.769], [1.124, 5.967, 8.548], [9.398, 8.479, 7.123], [2.342, 7.92, 7.401], [1.857, 1.486, 7.034], [10.052, 3.996, 10.295], [4.051, 1.013, 10.74], [3.422, 4.776, 12.376], [6.325, 3.625, 14.042], [7.057, 4.287, 8.469], [1.342, 8.111, 18.876], [2.818, 5.676, 6.33], [5.484, 4.293, 8.814], [2.305, 6.534, 14.13], [4.62, 2.615, 6.557], [8.17, 0.663, 5.887], [8.886, 5.684, 7.353], [5.545, 8.125, 11.567], [2.914, 7.164, 16.785], [4.898, 6.651, 11.363], [1.88, 10.378, 6.802], [2.943, 0.576, 13.12], [0.748, 2.014, 13.156], [1.043, 5.713, 10.139], [4.791, 5.529, 8.02], [2.125, 5.657, 12.79], [6.758, 8.013, 12.61], [1.972, 9.331, 8.036], [1.638, 6.504, 7.081], [9.493, 3.261, 11.64], [0.559, 9.839, 13.09], [4.868, 5.094, 11.743], [9.27, 1.555, 6.752], [6.573, 7.714, 6.01], [9.894, 5.658, 10.454], [0.367, 1.914, 6.475], [4.869, 4.063, 5.825], [4.331, 9.117, 12.019], [4.868, 2.918, 8.158], [9.285, 6.987, 6.47], [3.149, 9.836, 9.028], [6.003, 4.636, 12.792], [9.59, 3.572, 8.797], [6.321, 9.27, 5.537], [4.219, 0.231, 12.186], [9.541, 9.507, 8.379], [1.509, 0.661, 10.92], [3.066, 2.214, 6.237], [1.745, 6.518, 11.369], [0.346, 6.641, 6.079], [4.906, 4.363, 20.444], [8.424, 4.24, 20.405], [10.175, 3.173, 20.614], [3.163, 0.69, 23.031], [6.669, 8.365, 20.545], [8.412, 9.782, 22.552], [4.939, 9.469, 20.406], [6.661, 7.377, 24.565], [10.138, 1.665, 19.051], [3.197, 5.712, 20.842], [8.38, 2.835, 18.914], [6.693, 1.683, 19.224], [10.162, 5.938, 23.042], [3.158, 4.564, 24.516], [8.416, 3.273, 24.138], [6.373, 1.876, 17.079], [4.914, 8.525, 24.136], [8.534, 5.572, 18.857], [1.414, 7.054, 22.75], [4.911, 1.809, 22.745], [4.913, 7.056, 22.747], [3.16, 9.814, 24.499], [3.2, 8.378, 20.508], [10.202, 6.946, 19.342], [10.06, 1.536, 17.088], [10.168, 8.383, 20.763], [8.287, 0.321, 18.866], [10.161, 5.688, 20.931], [10.161, 7.376, 24.565], [3.162, 5.937, 23.042], [3.151, 0.407, 20.926], [1.412, 4.251, 20.408], [0.544, 5.91, 16.05], [1.544, 0.347, 18.888], [6.662, 5.94, 23.039], [3.116, 1.681, 19.277], [10.166, 2.124, 24.559], [6.68, 5.72, 20.799], [8.412, 8.528, 24.137], [0.857, 4.671, 12.958], [8.417, 4.532, 22.559], [1.416, 1.808, 22.74], [1.408, 9.78, 22.552], [7.195, 6.603, 16.808], [6.665, 9.82, 24.508], [4.917, 5.616, 18.835], [4.918, 9.781, 22.553], [10.167, 4.566, 24.516], [1.421, 9.525, 20.396], [3.162, 2.12, 24.565], [1.4, 5.628, 18.942], [9.604, 3.615, 14.476], [4.908, 4.53, 22.56], [4.912, 3.273, 24.14], [4.885, 2.909, 18.964], [6.663, 4.567, 24.51], [3.126, 6.91, 19.026], [8.42, 9.512, 20.387], [6.725, 6.911, 19.051], [1.432, 2.857, 18.828], [8.411, 7.057, 22.748], [10.164, 0.689, 23.032], [6.662, 2.126, 24.561], [1.413, 8.524, 24.136], [6.662, 0.691, 23.033], [3.165, 7.374, 24.568], [10.162, 9.818, 24.507], [8.414, 1.808, 22.745], [2.936, 4.665, 15.922], [3.152, 3.16, 20.706], [1.415, 3.273, 24.138], [1.413, 4.529, 22.557], [8.915, 5.294, 16.002], [5.038, 2.89, 14.656], [6.66, 0.404, 20.9], [6.996, 4.497, 15.217], [6.643, 3.173, 20.686], [4.964, 8.127, 18.671], [8.476, 0.131, 12.422], [9.456, 8.186, 12.272], [1.359, 2.692, 15.964], [4.86, 0.35, 18.96], [8.508, 8.07, 18.863], [3.514, 1.852, 17.028], [6.423, 9.09, 15.516], [7.258, 1.456, 11.779], [4.146, 9.691, 16.71], [8.213, 0.662, 15.779], [8.531, 6.754, 14.538], [10.156, 0.399, 20.8], [4.905, 3.331, 16.776], [6.476, 7.214, 14.91]]}, "structure_after_r2SCAN": {"cell_angstrom": [10.5, 10.5, 30.0], "elements": "O O Si O O O O O O Si Si O Si Si Si O O O Si O O O Si O O O Si Si O O Si O O O Si O Si O O Si O O O O O Si O Si O Si Si O O Si Si Si O O O O O Si O O O O Si Si O O O O Hf Hf O Hf O O Hf O Hf O O Hf Hf O Hf O Hf O O O O O O Hf O O O O O Hf O Hf O O Hf Hf O O Hf O O O O O O O O O Hf O O O O Hf O O Hf Hf Hf O O Hf O Hf Hf O O O O O Hf O Po O O O O O O Ba Ba O O O O Po Ba Ba O O Po Po", "tags": "10000100011111010100010000011110100100011101110110011100100100010010101011121212111122212122221111112211112121212221212212112212111122222222112211111111111111111111", "positions_angstrom": [[5.115, 4.266, 10.357], [2.27, 1.735, 8.622], [4.449, 5.534, 6.424], [8.019, 7.15, 5.432], [8.524, 3.012, 6.656], [1.244, 4.067, 10.22], [5.318, 6.712, 5.684], [0.569, 9.319, 8.872], [6.514, 10.289, 7.922], [2.772, 0.736, 9.82], [2.24, 6.305, 15.694], [5.89, 8.737, 10.004], [10.47, 3.395, 13.04], [1.461, 0.583, 12.55], [6.81, 8.898, 8.74], [7.564, 2.644, 13.293], [5.598, 1.404, 6.059], [8.352, 9.033, 9.371], [6.651, 0.181, 6.324], [6.735, 7.722, 7.63], [9.37, 0.597, 8.076], [5.748, 0.73, 12.685], [8.494, 4.187, 7.769], [1.124, 5.967, 8.548], [9.398, 8.479, 7.123], [2.342, 7.92, 7.401], [1.857, 1.486, 7.034], [10.102, 4.002, 10.275], [4.111, 1.044, 10.686], [3.518, 4.891, 12.438], [6.515, 3.785, 13.852], [7.057, 4.287, 8.469], [1.817, 8.299, 18.478], [2.818, 5.676, 6.33], [5.484, 4.293, 8.814], [2.197, 6.732, 14.0], [4.62, 2.615, 6.557], [8.17, 0.663, 5.887], [8.886, 5.684, 7.353], [5.559, 8.163, 11.506], [3.253, 7.306, 16.475], [4.908, 6.707, 11.232], [1.88, 10.378, 6.802], [3.048, 0.639, 13.087], [0.903, 2.067, 12.95], [1.09, 5.707, 10.131], [4.791, 5.529, 8.02], [2.162, 5.731, 12.756], [6.828, 8.052, 12.456], [1.972, 9.331, 8.036], [1.638, 6.504, 7.081], [9.552, 3.261, 11.592], [0.654, 9.905, 13.177], [4.916, 5.175, 11.696], [9.27, 1.555, 6.752], [6.573, 7.714, 6.01], [9.947, 5.659, 10.441], [0.367, 1.914, 6.475], [4.869, 4.063, 5.825], [4.362, 9.152, 12.011], [4.868, 2.918, 8.158], [9.285, 6.987, 6.47], [3.149, 9.836, 9.028], [6.187, 4.801, 12.598], [9.59, 3.572, 8.797], [6.321, 9.27, 5.537], [4.308, 0.27, 12.14], [9.541, 9.507, 8.379], [1.579, 0.568, 10.896], [3.066, 2.214, 6.237], [1.842, 6.541, 11.283], [0.346, 6.641, 6.079], [5.35, 4.521, 20.073], [8.912, 4.391, 20.0], [10.616, 3.319, 20.255], [3.614, 0.875, 22.623], [7.057, 8.573, 20.202], [8.864, 9.967, 22.144], [5.347, 9.693, 20.046], [7.113, 7.562, 24.158], [10.601, 1.806, 18.679], [3.657, 5.877, 20.465], [8.841, 2.972, 18.508], [7.134, 1.849, 18.855], [10.614, 6.123, 22.634], [3.61, 4.749, 24.108], [8.867, 3.458, 23.731], [6.802, 2.191, 16.684], [5.365, 8.71, 23.728], [9.278, 5.567, 18.215], [1.865, 7.239, 22.342], [5.363, 1.993, 22.338], [5.364, 7.241, 22.34], [3.612, 9.999, 24.091], [3.631, 8.55, 20.167], [10.701, 7.115, 18.863], [10.53, 1.545, 16.743], [10.619, 8.552, 20.316], [8.666, 0.427, 18.447], [10.568, 5.861, 20.472], [10.612, 7.561, 24.157], [3.614, 6.122, 22.634], [3.616, 0.58, 20.524], [1.847, 4.409, 20.032], [0.614, 6.48, 16.172], [2.021, 0.491, 18.494], [7.113, 6.125, 22.632], [3.547, 1.848, 18.908], [10.618, 2.308, 24.151], [7.196, 5.881, 20.326], [8.864, 8.713, 23.729], [0.92, 4.708, 12.847], [8.869, 4.717, 22.152], [1.868, 1.993, 22.332], [1.86, 9.964, 22.144], [7.488, 6.688, 16.66], [7.116, 10.005, 24.1], [5.321, 5.777, 18.46], [5.369, 9.966, 22.145], [10.619, 4.751, 24.109], [1.857, 9.683, 20.018], [3.614, 2.305, 24.158], [1.899, 5.788, 18.578], [9.8, 3.525, 14.452], [5.36, 4.715, 22.152], [5.363, 3.458, 23.733], [5.323, 3.074, 18.612], [7.114, 4.752, 24.102], [3.557, 7.075, 18.712], [8.852, 9.647, 20.002], [7.015, 7.164, 18.725], [1.854, 3.01, 18.455], [8.863, 7.242, 22.34], [10.616, 0.874, 22.625], [7.114, 2.311, 24.154], [1.864, 8.708, 23.729], [7.114, 0.876, 22.626], [3.616, 7.559, 24.16], [10.613, 10.003, 24.1], [8.865, 1.992, 22.338], [2.803, 4.812, 15.686], [3.591, 3.337, 20.324], [1.867, 3.457, 23.73], [1.864, 4.713, 22.149], [9.198, 5.473, 16.065], [5.179, 3.065, 14.371], [7.093, 0.594, 20.5], [7.15, 4.661, 15.026], [7.118, 3.35, 20.287], [5.35, 8.318, 18.303], [8.584, 0.23, 12.204], [9.549, 8.257, 12.28], [1.821, 2.56, 15.545], [5.311, 0.525, 18.547], [8.89, 8.112, 18.534], [3.936, 1.957, 16.728], [6.728, 9.166, 15.302], [7.311, 1.526, 11.67], [4.383, 9.822, 16.384], [8.605, 0.725, 15.564], [8.74, 6.976, 14.417], [10.588, 0.555, 20.374], [5.252, 3.487, 16.481], [6.749, 7.286, 14.765]]}, "run_times": ["melt and quench of 2 cells with the learned potential PET-MAD, 64 runs (164 atoms): 2,503 to 6,316 s each on 4 vCPUs (AMD EPYC, Intel Xeon).", "r²SCAN relaxation, 127 runs (164 atoms): 469 to 2,619 s each on 16 vCPUs (AMD EPYC, Intel Xeon).", "HSE06 single point, 4 runs (164 atoms): 750 to 1,124 s each on 16 vCPUs (AMD EPYC, Intel Xeon)."]}